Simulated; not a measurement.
{"formula": "CoCrWO6", "space_group": "P4_2nm", "property": "magnetic ground state among collinear orders", "method": {"name": "r²SCAN+U (U = 2.3 eV on Co, 1 eV on Cr and 3 eV on W)", "program": "dft", "known_error": "On oxides and halides with a U in our tests, it told rightly whether a magnet has a net moment or is an antiferromagnet in 158 of 184, missed measured ordered moments by 0.3 μB on average, and gave an order to 10 of 11 that really have none. Its competing phases and elements may have used any of our builds. Put on one zero, their energies agreed within 0.13 meV per atom in nine of ten, but about one magnetic run in fifty ended in another state."}, "notes": ["The moments are spins alone, and a site's is that within a sphere whose radius is about 0.4 of its atom's shortest bond.", "The values with spin–orbit coupling rest on a further run, with no atom moved and the spins started along c. All the others leave it out.", "In our tests on oxides, the gap in r²SCAN with a U missed measured ones by 0.5 eV on average, and was about as often too wide as too narrow."], "caution": "Some of these results are doubtful; see the notes after them.", "values": {"magnetic_order": "antiferromagnetic", "kind_of_order_is_decided_in_this_method": true, "net_moment_μB_per_formula_unit": 0.0, "site_moments_μB": {"Cr": [2.36, -2.36]}, "with_spin_orbit": {"sizes_of_spin_moments_μB": {"Cr": 2.36}}, "without_it_on_the_same_k_points": {"sizes_of_spin_moments_μB": {"Cr": 2.36}}, "list_of_orders": [{"order": "spins opposed in half of the Cr–Cr pairs at 4.53 Å and half at 5.44 Å", "energy_meV_per_magnetic_atom": -2.8}, {"order": "the ground state's order (spins opposed in none of the Cr–Cr pairs at 4.53 Å and all at 5.44 Å)", "energy_meV_per_magnetic_atom": -1.1}, {"order": "spins opposed in all of the Cr–Cr pairs at 4.53 Å and half at 5.44 Å", "energy_meV_per_magnetic_atom": -0.8}, {"order": "spins opposed in none of the Cr–Cr pairs at 4.53 Å and half at 5.44 Å", "energy_meV_per_magnetic_atom": -0.3}, {"order": "parallel spins", "energy_meV_per_magnetic_atom": 0}]}, "structure": {"cell": {"a": 4.535, "c": 8.787}, "sites": [["Co", "2a", 0, 0, 0], ["Cr", "2a", 0, 0, 0.3312], ["W", "2a", 0, 0, 0.6637], ["O", "4c", 0.1922, 0.1922, 0.8307], ["O", "4c", 0.1971, 0.1971, 0.1628], ["O", "4c", 0.2006, 0.2006, 0.5061]], "relaxed_in": "r²SCAN+U (U = 2.3 eV on Co, 1 eV on Cr and 3 eV on W)", "starting_structure": "a calculated one from the Alexandria database"}, "ground_state": {"method": "r²SCAN+U", "program": "dft", "energy_above_hull_meV_per_atom": 50}, "notes_on_the_results": {"notes": ["By their coarse meshes of k-points, the list's energies can be several meV off.", "With no atom moved, an order that alternates from cell to cell lies 5.8 meV per Cr lower than the order that the search found.", "Spins are parallel out to 4.53 Å, and opposed in all of the Cr–Cr pairs at 5.44 Å and in none at 6.41 Å. The spins form alternating (001) layers, 4.4 Å apart.", "This is the lowest state found from 13 collinear starts. The list's distances and energies, per Cr, are from rougher runs with fewer k-points, on the structure relaxed from parallel spins. With the two compared states relaxed and with the full k-points, this state lies 0.8 meV per Cr below parallel spins. The order that is lowest in the list ends 2.4 meV per Cr above this one. The list leaves out the state without moments, which lies at +2650.", "A run that starts from free atoms' orbitals, with high parallel spins, ends instead in another insulating state with moments of 3.0 μB. That lies 68 meV per atom above the lowest state that a search of the orbitals finds, with both on a starting guess that a learned potential had relaxed and DFT hadn't."]}}